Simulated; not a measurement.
{"formula": "SrZrO3", "space_group": "Cmcm", "property": "relaxed structure and formation energy", "method": {"name": "r²SCAN", "program": "dft", "known_error": "On oxides and halides in our tests, it missed measured formation enthalpies by 0.07 eV per atom and volumes by 1% on average. Its competing phases and elements may have used any of our builds. Put on one zero, their energies agreed within 0.13 meV per atom in nine of ten, but about one magnetic run in fifty ended in another state."}, "notes": ["A learned potential took the relaxation's first steps, and DFT finished it. No distortion of lower symmetry was looked for, except any that an order of spins or orbitals brings, so the crystal may be unstable against one.", "The hull is built from a list of measured and predicted phases of these elements, in the same method. Most of those were relaxed by a learned potential and then loosely by DFT, which in a few left the potential's cell as it was.", "In our tests the cohesive energies of 22 transition metals missed by 0.4 eV per atom on average, and a compound carries its elements' errors in proportion.", "A label such as Sr1 counts that element's sites, in the structure's order.", "The formation energy is relative to fcc Sr (ferromagnetic in r²SCAN, unlike the real metal; the moments lower that metal by about 8 meV per Sr atom), ω-Zr (lower in r²SCAN than its usual form) and O₂ molecules.", "A real form can lie above another if it is made at high pressure or temperature. DFT can also misrank two forms, as r²SCAN puts rutile above anatase, and hcp Co above bcc.", "The gap in r²SCAN is typically 20 to 30% too narrow, by our tests."], "values": {"formation_energy_eV_per_atom": -3.585, "energy_above_hull_meV_per_atom": 7, "cohesive_energy_eV_per_atom": 6.79, "band_gap_eV": 4.1, "gap_is_direct": false, "least_direct_gap_eV": 4.11, "density_g_per_cm3": 5.41, "volume_Å3_per_atom": 13.92, "magnetic_order": "none", "dimensions_of_bonding": 3, "is_polar": false, "nearest_neighbours_Å": {"Zr–O": 2.09, "Sr–O": 2.51}, "neighbours": {"Sr1": "10 O at 2.68 to 3.13 Å [2 more O at 3.44 Å]", "Sr2": "10 O (4 at 2.51 to 2.55 and 6 at 2.94 to 3.15 Å) [2 more O at 3.27 Å]", "Zr": "6 O (2 at 2.09 and 4 at 2.10 Å) [ZrO₆ octahedron]", "O1": "2 Zr at 2.09 Å (161° apart) and 4 Sr (2 at 2.68 and 2 at 3.15 Å)", "O2": "2 Zr at 2.10 Å (153° apart) and 3 Sr (1 at 2.51, 1 at 2.88 and 1 at 2.94 Å)", "O3": "2 Zr at 2.10 Å (159° apart) and 3 Sr (1 at 2.55, 1 at 2.73 and 1 at 3.13 Å)"}, "shortest_distances_of_other_pairs_Å": {"Sr–Zr": 3.51}, "lowest_mixture_of_other_formulas": [{"formula": "Sr4Zr3O10", "space_group": "Pbca", "share_of_atoms": 0.773, "formation_energy_eV_per_atom": -3.515, "structure_is_from": "the Materials Project"}, {"formula": "Sr2Zr7O16", "space_group": "R-3", "share_of_atoms": 0.227, "formation_energy_eV_per_atom": -3.688, "structure_is_from": "the Materials Project"}], "energy_above_that_mixture_meV_per_atom": -31}, "measured": ["Measured on SrZrO3 (Pnma): density 5.48 g/cm³.", "Measured on SrZrO3 (Pnma): formation enthalpy -422.6 kcal/mol (298 K).", "Measured on SrZrO3 (Pnma): formation enthalpy -1778.2 kJ/mol (298 K).", "Measured on SrZrO3 (Pnma): formation enthalpy -1767.3 kJ/mol (298 K).", "Measured on SrZrO3 (Pnma): volume 13.79 Å³/atom (diffraction)."], "structure": {"cell": {"a": 8.176, "b": 8.267, "c": 8.24}, "sites": [["Sr", "4c", 0, 0.0063, 0.25], ["Sr", "4c", 0, 0.5116, 0.25], ["Zr", "8d", 0.25, 0.25, 0], ["O", "8e", 0.2088, 0, 0], ["O", "8f", 0, 0.2882, 0.0443], ["O", "8g", 0.2036, 0.7453, 0.25]], "relaxed_in": "r²SCAN", "before_relaxation": {"source": "a calculated one from the Materials Project", "space_group": "Cmcm", "cell": {"a": 8.178, "b": 8.269, "c": 8.253}, "sites": [["Sr", "4c", 0, 0.0065, 0.25], ["Sr", "4c", 0, 0.5119, 0.25], ["Zr", "8d", 0.25, 0.25, 0], ["O", "8e", 0.2082, 0, 0], ["O", "8f", 0, 0.2889, 0.0431], ["O", "8g", 0.2049, 0.7457, 0.25]]}}, "notes_on_the_results": {"notes": ["Through its 10 O, Sr1 shares faces with 2 Sr and 4 Zr, edges with 4 Sr and 4 Zr, and corners with 10 Sr. Through its 10 O, Sr2 shares faces with 4 Sr and 4 Zr, edges with 2 Sr and 4 Zr, and corners with 6 Sr. Through its 6 O, Zr shares faces with 4 Sr, edges with 4 Sr, and corners with 6 Zr (Zr–O–Zr 153 to 161°).", "The crystal lies 7 meV per atom above another structure of this formula, a measured one (COD 1528398) in space group Pnma. That structure has a formation energy of −3.592 eV per atom and 13.9 Å³ per atom, and is listed with 20 atoms in its primitive cell. On its own mesh of k-points, that structure's gap is 4.3 eV in r²SCAN.", "The relaxed crystal is itself among the listed phases, one from the Materials Project, and the Materials Project or the COD lists a sample in its space group.", "No moments survive from a start with parallel spins.", "The band gap is indirect, from a point near k = (0.33, 0, 0) to Γ. At their nearest, the two edges' k-points lie 0.26 Å⁻¹ apart. The least direct gap lies at Γ. Here k is in the reciprocal axes of the conventional cell."]}, "run_times": {"relaxation_and_ground_state": ["r²SCAN single point, 2 runs (20 atoms): 15 s (32 k-points, spin-polarised) and 22 s (150 k-points) on 4 vCPUs (AMD EPYC).", "r²SCAN relaxation (20 atoms, 32 k-points, 4 steps): 15 s on 4 vCPUs (AMD EPYC).", "r²SCAN single point with band energies (20 atoms, 32 k-points, bands at 59 k-points): 11 s on 16 vCPUs (AMD EPYC).", "r²SCAN single point with band energies (20 atoms, 32 k-points, bands at 11 k-points): 13 s on 4 vCPUs (AMD EPYC).", "Together these used 7.3 vCPU-minutes."]}}